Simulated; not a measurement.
{"series": "β-Hydride elimination from X in Ta(NtBu)X3, in the gas", "what_changes": "the ligand X", "about": "These values are gathered from the members' own records, and the series may have further members that aren't given here. A pair of members is compared in the methods that have both. The methods disagree on it if two put it in opposite orders, each by more than any stated margin, and it's otherwise too close to tell if one is within that margin. Signs are counted likewise. A percentage is null where the mean size is within the margin. Agreement between methods doesn't show that they're right.", "quantities": [{"quantity": "the reaction's enthalpy at 298 K, in kJ/mol", "methods_and_checks": ["Single points, in Gaussian bases, on PBE0-D3(BJ) structures, with shared vibrational and spin–orbit terms. CCSD(T) is in a triple-zeta basis, with MP2's correction to quadruple zeta. A member may never have been made. The check that follows covers only the members that are marked as within it. On 16 measured enthalpies of reductive elimination (of H2, CH4, SiH4 or a halogen, mostly from groups 13 and 14), ωB97M-V is off by a mean of 11 kJ/mol (3.7%), and passes the marks that were set beforehand."], "members": [{"member": "Ta(NtBu)Et3 (X = Et)", "ωB97M-V": 120.5, "PBE0-D3(BJ)": 134.7, "r²SCAN-D4": 128.3, "ωB97M(2)": 120.8, "CCSD(T)": 117.5}, {"member": "Ta(NtBu)(NMe2)3 (X = NMe2, dimethylamido)", "ωB97M-V": 182.6, "PBE0-D3(BJ)": 194.5, "r²SCAN-D4": 190.1, "ωB97M(2)": 186.2, "CCSD(T)": 183.6}, {"member": "Ta(NtBu)(NEtMe)3 (X = NEtMe, ethylmethylamido)", "ωB97M-V": 163.1, "PBE0-D3(BJ)": 171.6, "r²SCAN-D4": 165.9, "ωB97M(2)": 167.2}, {"member": "Ta(NtBu)(NEt2)3 (X = NEt2, diethylamido)", "ωB97M-V": 162.8, "PBE0-D3(BJ)": 172.4, "r²SCAN-D4": 163.8, "ωB97M(2)": 166.4}, {"member": "Ta(NtBu)(OiPr)3 (X = OiPr, isopropoxo)", "ωB97M-V": 195.8, "PBE0-D3(BJ)": 200.8, "r²SCAN-D4": 200.4, "ωB97M(2)": 198.0}], "agreement": {"margin": 4.0, "all methods": {"on_each_member's_sign": {"agree": 5, "disagree": 0}, "on_each_pair's_order": {"agree": 9, "disagree": 0, "too_close_to_tell": 1}}, "PBE0-D3(BJ) against ωB97M-V": {"on_each_member's_sign": {"agree": 5, "disagree": 0}, "on_each_pair's_order": {"agree": 9, "disagree": 0, "too_close_to_tell": 1}, "mean_difference": 9.84, "mean_absolute_difference_as_percent_of_the_mean_size": 6.0, "mean_absolute_difference_in_changes_between_members_as_percent_of_their_mean_size": 12.8}, "r²SCAN-D4 against ωB97M-V": {"on_each_member's_sign": {"agree": 5, "disagree": 0}, "on_each_pair's_order": {"agree": 9, "disagree": 0, "too_close_to_tell": 1}, "mean_difference": 4.74, "mean_absolute_difference_as_percent_of_the_mean_size": 2.9, "mean_absolute_difference_in_changes_between_members_as_percent_of_their_mean_size": 10.7}, "ωB97M(2) against ωB97M-V": {"on_each_member's_sign": {"agree": 5, "disagree": 0}, "on_each_pair's_order": {"agree": 9, "disagree": 0, "too_close_to_tell": 1}, "mean_difference": 2.76, "mean_absolute_difference_as_percent_of_the_mean_size": 1.7, "mean_absolute_difference_in_changes_between_members_as_percent_of_their_mean_size": 5.3}, "CCSD(T) against ωB97M-V": {"on_each_member's_sign": {"agree": 2, "disagree": 0}, "on_each_pair's_order": {"agree": 1, "disagree": 0}, "mean_difference": -1.0, "mean_absolute_difference_as_percent_of_the_mean_size": 1.3, "mean_absolute_difference_in_changes_between_members_as_percent_of_their_mean_size": 6.4}}}, {"quantity": "the saddle point's enthalpy over the separate reactants at 298 K, in kJ/mol", "methods_and_checks": ["Single points, in Gaussian bases, on PBE0-D3(BJ) structures, with shared vibrational and spin–orbit terms. CCSD(T) is in a triple-zeta basis, with MP2's correction to quadruple zeta. A member may never have been made. The check that follows covers only the members that are marked as within it. A check on 9 measured activation energies (of β-hydride elimination from alkyls of B, Al and Ga, and of the decay of SiH4, Si2H6 and GeH4) missed its marks, as only 5 gave a saddle in PBE0. With ωB97M-V added for such saddles, 9 of the same cases give one, and ωB97M-V is off by a mean of 10 kJ/mol (6.3%), and most on Si2H6, whose saddle lies under its products. Its changes between like molecules are 83% off, and too few are clear for a verdict."], "members": [{"member": "Ta(NtBu)Et3 (X = Et)", "note": "In enthalpy the saddle lies below the separate products, so parting those takes more than this barrier.", "ωB97M-V": 113.2, "PBE0-D3(BJ)": 124.7, "r²SCAN-D4": 118.0, "ωB97M(2)": 113.1, "CCSD(T)": 113.8}, {"member": "Ta(NtBu)(NMe2)3 (X = NMe2, dimethylamido)", "ωB97M-V": 186.7, "PBE0-D3(BJ)": 189.4, "r²SCAN-D4": 178.4, "ωB97M(2)": 181.4, "CCSD(T)": 180.9}, {"member": "Ta(NtBu)(NEtMe)3 (X = NEtMe, ethylmethylamido)", "ωB97M-V": 180.7, "PBE0-D3(BJ)": 183.4, "r²SCAN-D4": 172.5, "ωB97M(2)": 180.7}, {"member": "Ta(NtBu)(NEt2)3 (X = NEt2, diethylamido)", "ωB97M-V": 166.2, "PBE0-D3(BJ)": 174.1, "r²SCAN-D4": 163.2, "ωB97M(2)": 167.3}, {"member": "Ta(NtBu)(OiPr)3 (X = OiPr, isopropoxo)", "note": "In enthalpy the saddle lies below the separate products, so parting those takes more than this barrier.", "ωB97M-V": 189.6, "PBE0-D3(BJ)": 191.2, "r²SCAN-D4": 183.7, "ωB97M(2)": 186.5}], "agreement": {"margin": 4.0, "all methods": {"on_each_member's_sign": {"agree": 5, "disagree": 0}, "on_each_pair's_order": {"agree": 8, "disagree": 0, "too_close_to_tell": 2}}, "PBE0-D3(BJ) against ωB97M-V": {"on_each_member's_sign": {"agree": 5, "disagree": 0}, "on_each_pair's_order": {"agree": 9, "disagree": 0, "too_close_to_tell": 1}, "mean_difference": 5.28, "mean_absolute_difference_as_percent_of_the_mean_size": 3.2, "mean_absolute_difference_in_changes_between_members_as_percent_of_their_mean_size": 14.4}, "r²SCAN-D4 against ωB97M-V": {"on_each_member's_sign": {"agree": 5, "disagree": 0}, "on_each_pair's_order": {"agree": 9, "disagree": 0, "too_close_to_tell": 1}, "mean_difference": -4.12, "mean_absolute_difference_as_percent_of_the_mean_size": 3.6, "mean_absolute_difference_in_changes_between_members_as_percent_of_their_mean_size": 18.1}, "ωB97M(2) against ωB97M-V": {"on_each_member's_sign": {"agree": 5, "disagree": 0}, "on_each_pair's_order": {"agree": 8, "disagree": 0, "too_close_to_tell": 2}, "mean_difference": -1.48, "mean_absolute_difference_as_percent_of_the_mean_size": 1.1, "mean_absolute_difference_in_changes_between_members_as_percent_of_their_mean_size": 9.2}, "CCSD(T) against ωB97M-V": {"on_each_member's_sign": {"agree": 2, "disagree": 0}, "on_each_pair's_order": {"agree": 1, "disagree": 0}, "mean_difference": -2.6, "mean_absolute_difference_as_percent_of_the_mean_size": 2.1, "mean_absolute_difference_in_changes_between_members_as_percent_of_their_mean_size": 8.7}}}]}